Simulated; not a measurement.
{"formula": "Cs2S2", "space_group": "Immm", "property": "effective masses", "method": {"name": "r²SCAN+rVV10 without spin–orbit coupling or phonons, as the bare bands' conductivity masses, averaged over each edge's carriers at 300 K", "program": "The DFT code and BoltzTraP2 26.3.1", "known_error": "In our tests against HSE06 with spin–orbit coupling, r²SCAN's mean masses were 8% off for the electrons of 12 semiconductors and 13% off for the holes of nine, which were mostly too light."}, "notes": ["A carrier's mass is the harmonic mean over directions.", "The distance to the next band is the least at one k-point, among the states within 0.1 eV of the edge.", "Coordinates of k are in the reciprocal axes of the conventional cell.", "The remaining notes are on the crystal's structure and ground state.", "A real form can lie above another if it is made at high pressure or temperature. DFT can also misrank two forms, as r²SCAN puts rutile above anatase, and hcp Co above bcc.", "The gap in r²SCAN+rVV10 is typically 20 to 30% too narrow, by our tests."], "caution": "The crystal's structure or ground state is in some doubt; see the notes after the results.", "structure": {"cell": {"a": 5.091, "b": 7.387, "c": 8.821}, "sites": [["Cs", "4i", 0, 0, 0.2615], ["S", "4g", 0, 0.3571, 0]], "relaxed_in": "r²SCAN+rVV10", "starting_structure": "a measured one from the Crystallography Open Database"}, "values": {"electron_mass_mₑ": 0.69, "electron_masses_by_direction_mₑ": {"along b": 0.63, "along a": 0.71, "along c": 0.74}, "electron_density_of_states_mass_mₑ": 1.1, "effective_density_of_conduction_states_at_300_K_per_cm3": 2.8e+19, "conduction_bottom_at": "near k = (0, 0.42, 0)", "distance_to_the_next_conduction_band_eV": 1.14, "hole_mass_mₑ": 1.7, "hole_masses_by_direction_mₑ": {"along b": 1.3, "along c": 1.8, "along a": 2.2}, "hole_density_of_states_mass_mₑ": 1.6, "effective_density_of_valence_states_at_300_K_per_cm3": 5.3e+19, "valence_top_at": "Γ", "distance_to_the_next_valence_band_eV": 0.35}, "ground_state": {"method": "r²SCAN+rVV10", "program": "dft", "energy_above_hull_meV_per_atom": 12, "magnetic_order": "none"}, "notes_on_the_results": {"notes": ["The remaining notes are on the crystal's structure and ground state.", "Its volume ends 6% smaller and its cell's c ends 8% shorter than in the measured structure from which it began, which is beyond the usual error.", "The crystal lies 12 meV per atom above another structure of this formula, one built by analogy with a form of CsTe, in space group Pbam."]}, "run_times": {"this_property": ["r²SCAN+rVV10 single point with band energies, 4 runs (4 atoms, 72 k-points): from 5 s (bands at 1 k-point) to 11 s (bands at 202 k-points) on 4 vCPUs (AMD EPYC), summing to 36 s.", "r²SCAN+rVV10 single point with band energies, 2 runs (4 atoms, 72 k-points, bands at 320 k-points): 8 s each on 16 vCPUs (AMD EPYC).", "BoltzTraP2, band interpolation and Boltzmann transport (4 atoms, 3 bands, 422 irreducible k-points): 5 s on 4 vCPUs (AMD EPYC).", "Together these used 7.0 vCPU-minutes."]}}